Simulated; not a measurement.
{"formula": "ZnInAlO4", "space_group": "Cmcm", "property": "orbital make-up of the electronic states", "method": {"name": "r²SCAN, with Löwdin's projections of the states", "program": "our DFT code", "known_error": "In our tests on 61 crystals, our DFT code and VASP agreed within 0.05 eV on a centre and 1 point on a share nine times in ten, but another choice of orbitals often changes a share by 10 to 60% of itself, and typically moves a centre by 0.1 eV, or by 0.3 for an early metal's d and 0.7 for a metal's p."}, "notes": ["Our DFT code projects the states on free atoms' orbitals, made orthogonal by Löwdin's method, and our own script averages over energy, so counts and shares are approximate.", "A shell's centre is the mean energy of the middle 80% of its filled states, over all its element's atoms, and its marks are the means around their 10% and 90% points. Its count includes its share of the bonds, so a formally empty shell has one too.", "What a shell has below the lowest energy that is counted, as in the 2s bands of N, O and F, is left out, so its count can be short.", "In our tests against measurement (in arXiv:1505.05245 and arXiv:2007.11150), r²SCAN put the d states of Zn and Cd 1.6 to 3.2 eV too high.", "Energies are from the valence-band top, and states are counted down to −12 eV, or −17 for Zn 3d and In 5s. A shell may have gaps between its marks, so its centre is a mean and needn't be a level. Weight in a distant band can pull a mark far out, and the centre too.", "The shares of the highest filled and the lowest empty state are means over any states that are degenerate with them. Those within 0.3 eV can differ, since a flatter band nearby can outweigh that state.", "These states are calculated without spin–orbit coupling, which would split In 5p.", "The remaining notes are on the crystal's structure and ground state.", "The gap of an oxide of Zn, Cd, In or tetravalent Sn in r²SCAN is often half the real one."], "caution": "Some of these results are doubtful; see the notes after them.", "structure": {"cell": {"a": 5.771, "b": 8.797, "c": 6.348}, "sites": [["Zn", "4c", 0, 0.3353, 0.25], ["In", "4a", 0, 0, 0], ["Al", "4c", 0, 0.6494, 0.25], ["O", "8f", 0, 0.2409, 0.5213], ["O", "8g", 0.2355, 0.5143, 0.25]], "relaxed_in": "r²SCAN", "starting_structure": "a calculated one from the Alexandria database"}, "values": {"filled_shells": {"Zn 3d": {"electrons_per_atom": 9.9, "centre_eV": -4.71, "lower_mark_eV": -5.6, "upper_mark_eV": -2.3}, "In 5s": {"electrons_per_atom": 0.5, "centre_eV": -5.42, "lower_mark_eV": -6.5, "upper_mark_eV": -3.3}, "In 5p": {"electrons_per_atom": 0.7, "centre_eV": -3.86, "lower_mark_eV": -5.8, "upper_mark_eV": -2.1}, "Al 3p": {"electrons_per_atom": 0.7, "centre_eV": -3.76, "lower_mark_eV": -5.7, "upper_mark_eV": -1.7}, "O 2p": {"electrons_per_atom": 5.1, "centre_eV": -2.73, "lower_mark_eV": -5.5, "upper_mark_eV": -0.8}}, "shares_within_0.3_eV_of_the_valence_band_top_percent": {"O 2p": 96, "Zn 3d": 2, "the rest": 1}, "shares_within_0.3_eV_of_the_conduction_band_bottom_percent": {"In 5s": 28, "O 2p": 6, "In 5p": 1, "Al 3p": 1, "the rest": 63}, "shares_of_the_highest_filled_state_percent": {"O 2p": 96, "Zn 3d": 3, "the rest": 1}, "shares_of_the_lowest_empty_state_percent": {"In 5s": 29, "O 2p": 2, "the rest": 68}}, "ground_state": {"method": "r²SCAN", "program": "our DFT code", "energy_above_hull_meV_per_atom": 92, "magnetic_order": "none"}, "notes_on_the_results": {"notes": ["The rest of the states lies in shells that aren't named, such as most elements' outer s, or in no orbital, as between the atoms. At the conduction-band bottom it is so large that the named shells are a poor description. Most metals' empty p shells aren't projected on, so their neighbours' counts and shares take in part of that weight."]}, "run_times": {"this_property": ["Our DFT code, r²SCAN single point with density of states (14 atoms, 100 k-points, 1,296-point k-mesh for the density of states): 15 s on 16 vCPUs (Intel Xeon)."]}}